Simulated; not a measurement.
{"formula": "K2MnBr4Cl2", "space_group": "I4/mmm", "property": "Bader charges", "method": {"name": "r²SCAN+U+rVV10 (U = 1.7 eV on Mn), with Bader's analysis of the density", "program": "our DFT code", "known_error": "In our tests on over 100 crystals, our DFT code's and VASP's mean charges of an element differed by 0.01 e in the median, and by about 0.3 e at most, in perchlorates, where our DFT code's match a calculation with all the electrons."}, "notes": ["A Bader charge is not an oxidation state: in a salt it's usually smaller, and in an alloy it also counts how the atoms share the space.", "Our own script averages the atoms' charges, and gives any maximum of the density on a bond between two like atoms of a non-metal or metalloid to those atoms.", "The remaining notes are on the crystal's structure and ground state.", "In our tests on five chlorides and bromides, the gap in r²SCAN with a U was up to 1.5 eV too narrow.", "r²SCAN+U+rVV10 can choose the wrong magnetic order, or give one to a crystal that really has none."], "values": {"mean_charges_e": {"K": 0.88, "Mn": 1.51, "Br": -0.52, "Cl": -0.6}, "mean_basin_volumes_Å3": {"K": 21.7, "Mn": 9.1, "Br": 34.3, "Cl": 29.7}}, "structure": {"cell": {"a": 7.135, "c": 9.785}, "sites": [["K", "4d", 0, 0.5, 0.25], ["Mn", "2a", 0, 0, 0], ["Br", "8h", 0.2449, 0.2449, 0], ["Cl", "4e", 0, 0, 0.2331]], "relaxed_in": "r²SCAN+U+rVV10 (U = 1.7 eV on Mn)", "starting_structure": "a calculated one from the Alexandria database"}, "ground_state": {"method": "r²SCAN+U+rVV10", "program": "our DFT code", "energy_above_hull_meV_per_atom": 62, "magnetic_order": "antiferromagnetic"}, "run_times": {"this_property": ["Our DFT code, r²SCAN+U+rVV10 single point with Bader charges (18 atoms, 192 k-points, spin-polarised): 49 s on 16 vCPUs (Intel Xeon)."]}}